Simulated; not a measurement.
{"formula": "Rh2VSn", "space_group": "I4/mmm", "property": "relaxed structure and ground state", "method": {"name": "r²SCANh", "program": "dft", "in_general": "The crystal is relaxed with density functional theory in a plane-wave PAW code, using r²SCANh, a hybrid of r²SCAN with a tenth of exact exchange, with spin. DFT starts from a learned potential's guess (PET-MAD or PET-OMat) where that lies near the starting structure, and from the starting structure too where the guess goes far. A few collinear magnetic orders are tried wherever a moment survives, and the relaxation keeps the starting symmetry unless such an order lowers it. All this is at 0 K, for perfectly ordered crystals, without zero-point energy, spin–orbit coupling, a Hubbard U or long-range dispersion forces. Here r²SCAN relaxes each crystal first and searches its magnetic orders. r²SCANh then relaxes it again on a coarser k-mesh, and its energy is corrected to the usual mesh by the change that r²SCAN shows between the two. That leaves an error of about 2 meV per atom in an insulator, and up to 20 in a metal. Where both functionals give a crystal no moments and a gap of over 0.15 eV, and r²SCAN shows that the coarser mesh displaces its structure, that is corrected in the same way.", "caveats": ["In a magnetic alloy or element, r²SCANh has several states of the d orbitals, and one of lower symmetry may lie below this one. In our tests in HSE06 one did in four of eight such metals, by 0.04 to 0.21 eV per atom. Opposed spins can themselves lower the symmetry and reach such a state, so the difference between the two orders may be off by as much."]}, "notes": ["In a magnetic alloy or element, r²SCANh has several states of the d orbitals, and one of lower symmetry may lie below this one. In our tests in HSE06 one did in four of eight such metals, by 0.04 to 0.21 eV per atom. Opposed spins can themselves lower the symmetry and reach such a state, so the difference between the two orders may be off by as much.", "r²SCANh began from r²SCAN's result, and ran on a coarser k-mesh. Its energy is corrected to the usual mesh by the change that r²SCAN shows between the two, which in a metal leaves it uncertain by 5 to 20 meV per atom."], "values": {"volume_Å3_per_atom": 15.2, "density_g_per_cm3": 10.25, "band_gap_eV": 0.0, "magnetic_order": "antiferromagnetic", "net_spin_moment_μB_per_formula_unit": 0.0, "largest_atomic_spin_moment_μB": 1.99}, "structure": {"cell": {"a": 4.174, "c": 6.982}, "sites": [["Rh", "4d", 0, 0.5, 0.25], ["V", "2a", 0, 0, 0], ["Sn", "2b", 0, 0, 0.5]], "relaxed_in": "r²SCANh", "starting_structure": "a measured one from the Crystallography Open Database", "before_relaxation": {"space_group": "I4/mmm", "cell": {"a": 4.062, "c": 7.291}, "sites": [["Rh", "4d", 0, 0.5, 0.25], ["V", "2a", 0, 0, 0], ["Sn", "2b", 0, 0, 0.5]]}}, "measured": ["Measured at an unlisted temperature: a = 4.062 Å and c = 7.291 Å (Suits, Solid State Communications 18, 423, 1976; COD 1522974). The relaxed volume is 1.1% larger."], "notes_on_the_results": {"notes": ["Relaxed Rh₂VSn: space group I4/mmm, 4 atoms in the primitive cell, 15.20 Å³ per atom, 10.25 g/cm³", "Neighbours: Rh has 4 V at 2.72 Å, 4 Sn at 2.72 Å and 4 Rh at 2.95 Å [cuboctahedron]. V has 8 Rh at 2.72 Å and 4 Sn at 2.95 Å [cuboctahedron]. Sn has 8 Rh at 2.72 Å and 4 V at 2.95 Å [cuboctahedron].", "Formation energy: −0.666 eV per atom, from fcc Rh (space group Fm-3m), bcc V (space group Im-3m) and grey Sn (space group Fd-3m).", "Magnetism: undecided, since r²SCANh can't rank its best parallel and opposed orders. The results here are for the one that is antiferromagnetic, with no net moment. Spins are opposed in all of the V–V pairs at 4.17 Å and in half at 4.57 Å. The spins form (111) layers 1.4 Å apart, two up and two down. The moments within atomic spheres, whose radii are about 0.4 of each atom's shortest bond and so grow with it, are V ±1.99 μB. r²SCAN searched the magnetic orders from nine collinear starts, and its best with opposed spins was then relaxed in r²SCANh, as were parallel spins. In r²SCANh it lies 33 meV per V below them, give or take 80 on these k-meshes, which is too little to rank them. The order that can't be ranked against this one has a net moment. In r²SCAN itself, the best order with opposed spins lies 7.0 meV per V below parallel spins.", "r²SCAN had relaxed the crystal to 15.23 Å³ per atom.", "Band gap (r²SCANh): none, so it is a metal."]}, "run_times": {"this_calculation": ["r²SCAN single point, 13 runs: from 6 s (4 atoms, 147 k-points, spin-polarised) to 32 s (16 atoms, 128 k-points, spin-polarised) on 4 vCPUs, summing to 2.8 min.", "r²SCAN single point, 6 runs (spin-polarised): from 7 s (16 atoms, 144 k-points, light settings) to 50 s (8 atoms, 1,728 k-points) on 16 vCPUs, summing to 2.5 min.", "r²SCAN relaxation (4 atoms, 600 k-points, spin-polarised, 5 steps): 12 s on 4 vCPUs (AMD EPYC).", "r²SCAN relaxation, 4 runs (spin-polarised): from 16 s (4 atoms, 3,456 k-points, 5 steps) to 57 s (8 atoms, 1,728 k-points, 4 steps) on 16 vCPUs, summing to 2.4 min.", "r²SCANh single point, 2 runs (16 atoms, 128 k-points, spin-polarised): 4.7 to 10 min each on 32 vCPUs (AMD EPYC).", "r²SCANh single point, 2 runs (4 atoms, 8×8×8 k-mesh, spin-polarised): 74 s to 2.6 min each on 16 vCPUs.", "r²SCANh relaxation (16 atoms, 128 k-points, spin-polarised, 6 steps): 20 min on 32 vCPUs (AMD EPYC).", "r²SCANh relaxation (4 atoms, 8×8×8 k-mesh, spin-polarised, 5 steps): 6.6 min on 16 vCPUs (Intel Xeon).", "Together these used 23 vCPU-hours."]}}